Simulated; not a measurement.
{"formula": "BaS3", "space_group": "P-42_1m", "property": "relaxed structure and formation energy", "method": {"name": "r²SCAN+rVV10", "program": "dft", "known_error": "On compounds with a large volume per atom in our tests, it missed measured formation enthalpies by 0.06 eV per atom and volumes by 1.7% on average. Its competing phases and elements may have used any of our builds. Put on one zero, their energies agreed within 0.13 meV per atom in nine of ten, but about one magnetic run in fifty ended in another state."}, "notes": ["A learned potential took the relaxation's first steps, and DFT finished it. No distortion of lower symmetry was looked for, except any that an order of spins or orbitals brings, so the crystal may be unstable against one.", "The hull is built from a list of measured and predicted phases of these elements, in the same method. Most of those were relaxed by a learned potential and then loosely by DFT, which in a few left the potential's cell as it was.", "A label such as S1 counts that element's sites, in the structure's order.", "The formation energy is relative to bcc Ba and orthorhombic S₈.", "The gap in r²SCAN+rVV10 is typically 20 to 30% too narrow, by our tests."], "values": {"formation_energy_eV_per_atom": -1.321, "energy_above_hull_meV_per_atom": 0, "cohesive_energy_eV_per_atom": 4.19, "band_gap_eV": 1.76, "gap_is_direct": true, "least_direct_gap_eV": 1.76, "density_g_per_cm3": 3.95, "volume_Å3_per_atom": 24.57, "magnetic_order": "none", "dimensions_of_bonding": 3, "is_polar": false, "nearest_neighbours_Å": {"S–S": 2.08, "Ba–S": 3.21}, "neighbours": {"Ba": "12 S (4 at 3.21, 4 at 3.33 and 4 at 3.54 Å)", "S1": "2 S at 2.08 Å (114° apart) and 4 Ba at 3.54 Å", "S2": "1 S at 2.08 Å and 4 Ba (2 at 3.21 and 2 at 3.33 Å)"}, "lowest_mixture_of_other_formulas": [{"formula": "BaS2", "space_group": "C2/c", "share_of_atoms": 0.75, "formation_energy_eV_per_atom": -1.691, "structure_is_from": "the Materials Project"}, {"formula": "S", "share_of_atoms": 0.25}], "energy_above_that_mixture_meV_per_atom": -53}, "measured": ["The measured optical gap is 2.6 ± 0.1 eV, at room temperature, from a Tauc plot of transmittance, on a polycrystalline film, taken here to be of the form with space group P-42_1m (Jamshaid et al., Materials Advances, 2026).", "Measured on BaS3 (P-421m): band gap 2.51 eV (nanostructure, diffuse reflectance).", "Measured: density 3.94 g/cm³ (single crystal, X-ray density, X-ray diffraction).", "Measured: density 3.94 g/cm³.", "Measured on BaS3 (P21212): volume 24.16 Å³/atom (diffraction)."], "structure": {"cell": {"a": 6.874, "c": 4.16}, "sites": [["Ba", "2a", 0, 0, 0], ["S", "2c", 0, 0.5, 0.2069], ["S", "4e", 0.1797, 0.6797, 0.4775]], "relaxed_in": "r²SCAN+rVV10", "before_relaxation": {"source": "a calculated one from the Materials Project", "space_group": "P-42_1m", "cell": {"a": 6.952, "c": 4.216}, "sites": [["Ba", "2a", 0, 0, 0], ["S", "2c", 0, 0.5, 0.2115], ["S", "4e", 0.1779, 0.6779, 0.4752]]}}, "notes_on_the_results": {"notes": ["Through its 12 S, Ba shares faces with 6 Ba, and corners with 12 Ba.", "Learned potentials relaxed some other structures of this formula and put them higher, and DFT didn't calculate them, so one may still be lower. The nearest are in space groups Aea2 and P2_12_12, and are estimated to lie about 45 and 50 meV per atom higher.", "The relaxed crystal is itself among the listed phases, one from the Materials Project, and the Materials Project or the COD lists a sample in its space group.", "No moments survive from a start with parallel spins.", "The band gap is direct, at Γ. The conduction bands are as low at a point near k = (0, 0, 0.13), to within 0.01 eV. Here k is in the reciprocal axes of the conventional cell."]}, "run_times": {"relaxation_and_ground_state": ["r²SCAN+rVV10 single point, 2 runs (8 atoms): 10 s (48 k-points, spin-polarised) and 13 s (192 k-points) on 4 vCPUs (Intel Xeon).", "r²SCAN+rVV10 relaxation (8 atoms, 48 k-points, 8 steps): 13 s on 4 vCPUs (Intel Xeon).", "r²SCAN+rVV10 single point with band energies, 3 runs (8 atoms, 48 k-points): from 8 s (bands at 8 k-points) to 19 s (bands at 54 k-points) on 4 vCPUs (Intel Xeon), summing to 36 s.", "Together these used 4.8 vCPU-minutes."]}}